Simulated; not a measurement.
{"formula": "Cs2HgCl4", "space_group": "Pnma", "property": "relaxed structure and ground state", "method": {"name": "r²SCANh", "program": "dft", "in_general": "The crystal is relaxed with density functional theory in a plane-wave PAW code, using r²SCANh, a hybrid of r²SCAN with a tenth of exact exchange, with spin. DFT starts from a learned potential's guess (PET-MAD or PET-OMat) where that lies near the starting structure, and from the starting structure too where the guess goes far. A few collinear magnetic orders are tried wherever a moment survives, and the relaxation keeps the starting symmetry unless such an order lowers it. All this is at 0 K, for perfectly ordered crystals, without zero-point energy, spin–orbit coupling, a Hubbard U or long-range dispersion forces. Here r²SCAN relaxes each crystal first and searches its magnetic orders. r²SCANh then relaxes it again on a coarser k-mesh, and its energy is corrected to the usual mesh by the change that r²SCAN shows between the two. That leaves an error of about 2 meV per atom in an insulator, and up to 20 in a metal. Where both functionals give a crystal no moments and a gap of over 0.15 eV, and r²SCAN shows that the coarser mesh displaces its structure, that is corrected in the same way."}, "structure": {"cell": {"a": 9.926, "b": 7.551, "c": 13.696}, "sites": [["Cs", "4c", 0.0168, 0.25, 0.1785], ["Cs", "4c", 0.3849, 0.25, 0.9262], ["Hg", "4c", 0.2885, 0.25, 0.5745], ["Cl", "4c", 0.0351, 0.25, 0.9165], ["Cl", "4c", 0.1803, 0.25, 0.4066], ["Cl", "8d", 0.1749, 0.512, 0.651]], "relaxed_in": "r²SCANh", "starting_structure": "a calculated one from the Materials Project", "before_relaxation": {"space_group": "Pnma", "cell": {"a": 9.948, "b": 7.573, "c": 13.672}, "sites": [["Cs", "4c", 0.0157, 0.25, 0.1773], ["Cs", "4c", 0.3851, 0.25, 0.9252], ["Hg", "4c", 0.2881, 0.25, 0.5756], ["Cl", "4c", 0.0354, 0.25, 0.9144], ["Cl", "4c", 0.1788, 0.25, 0.4069], ["Cl", "8d", 0.1754, 0.5139, 0.6519]]}}, "values": {"volume_Å3_per_atom": 36.66, "density_g_per_cm3": 3.94, "formation_energy_eV_per_atom": -1.688, "band_gap_eV": 4.22, "least_direct_gap_eV": 4.22, "magnetic_order": "none"}, "notes_on_the_results": {"notes": ["Relaxed Cs₂HgCl₄: space group Pnma, 28 atoms in the primitive cell, 36.66 Å³ per atom, 3.94 g/cm³", "Neighbours: Cs1 has 9 Cl (7 at 3.51 to 3.59 and 2 at 4.03 Å). Cs2 has 8 Cl at 3.48 to 3.84 Å. Hg has 4 Cl (1 at 2.45, 2 at 2.51 and 1 at 2.54 Å) [HgCl₄ tetrahedron, angles 101 to 118°]. Cl1 has 1 Hg at 2.45 Å and 4 Cs (1 at 3.48, 1 at 3.59 and 2 at 4.03 Å). Cl2 has 1 Hg at 2.54 Å and 5 Cs at 3.52 to 3.84 Å. Cl3 has 1 Hg at 2.51 Å and 4 Cs at 3.51 to 3.65 Å.", "Formation energy: −1.688 eV per atom, from bcc Cs (space group Im-3m), bcc Hg (space group Im-3m; r²SCANh puts this form 12 meV per atom lower than α-Hg) and Cl₂ molecules.", "Magnetism: no moments.", "r²SCAN had relaxed the crystal to 36.67 Å³ per atom.", "Band gap (r²SCANh): 4.22 eV, direct, at Γ. On this structure r²SCAN's gap is 3.49 eV, and direct."]}, "run_times": {"this_calculation": ["The learned potential PET-MAD, first guess at the structure, which DFT may not use (28 atoms): 12 s on 4 vCPUs (AMD EPYC).", "r²SCAN single point, 2 runs (28 atoms): 21 s (4 k-points) and 66 s (12 k-points, spin-polarised) on 4 vCPUs (Intel Xeon).", "r²SCAN single point (28 atoms, 54 k-points): 12 s on 16 vCPUs (AMD EPYC).", "r²SCAN relaxation, 2 runs (28 atoms): 16 s (12 k-points, 7 steps) and 17 s (54 k-points, 2 steps) on 16 vCPUs (AMD EPYC).", "r²SCANh relaxation (28 atoms, 4 k-points, 4 steps): 65 s on 16 vCPUs (AMD EPYC).", "r²SCAN single point with band energies (28 atoms, 12 k-points, bands at 28 k-points): 15 s on 16 vCPUs (AMD EPYC).", "r²SCAN single point with band energies (28 atoms, 12 k-points, bands at 4 k-points): 38 s on 4 vCPUs (Intel Xeon).", "r²SCANh single point (28 atoms, 4 k-points): 18 s on 32 vCPUs (AMD EPYC).", "Together these used 52 vCPU-minutes."]}}